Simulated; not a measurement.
{"formula": "Sr8NiRh2", "space_group": "P-1", "property": "electric field gradients and quadrupole couplings", "method": {"name": "r²SCAN", "program": "our DFT code", "known_error": "These runs use our DFT code's usual PAW data, as the ground state did."}, "notes": ["The gradients are for atoms at rest. Vzz is the tensor's principal value of largest size. A coupling is the size of eQVzz/h, for the isotope's tabulated quadrupole moment Q (Stone, IAEA, INDC(NDS)-0833, 2021). A site's number counts its element's sites in the structure's order.", "The gradients are those of the magnetic state, whose order, uneven filling of the orbitals or slight distortion can give a site a gradient or an asymmetry that the structure's symmetry forbids. Where it makes a site's atoms differ, the largest is given. An NQR line leaves out the hyperfine field of that order, which would split it."], "caution": "Some of these results are doubtful; see the notes after them.", "values": {"sites": {"Sr1": {"Vzz_1e21_V_per_m2": -6.39, "asymmetry": 0.21, "isotope": "87Sr", "quadrupole_coupling_size_MHz": 47.1, "highest_NQR_line_MHz": 7.82}, "Sr2": {"Vzz_1e21_V_per_m2": -5.35, "asymmetry": 0.07, "isotope": "87Sr", "quadrupole_coupling_size_MHz": 39.5, "highest_NQR_line_MHz": 6.58}, "Sr3": {"Vzz_1e21_V_per_m2": -4.77, "asymmetry": 0.26, "isotope": "87Sr", "quadrupole_coupling_size_MHz": 35.2, "highest_NQR_line_MHz": 5.84}, "Sr4": {"Vzz_1e21_V_per_m2": -5.48, "asymmetry": 0.37, "isotope": "87Sr", "quadrupole_coupling_size_MHz": 40.4, "highest_NQR_line_MHz": 6.66}, "Ni": {"Vzz_1e21_V_per_m2": -2.07, "asymmetry": 0.91, "Vzz_axis": "at 61° to its shortest bond (to Sr)", "isotope": "61Ni", "quadrupole_coupling_size_MHz": 8.12, "highest_NQR_line_MHz": 4.58}, "Rh": {"Vzz_1e21_V_per_m2": -3.45, "asymmetry": 0.43}}}, "structure": {"cell": {"a": 6.644, "b": 7.991, "c": 8.451, "alpha": 77.75, "beta": 88.5, "gamma": 81.58}, "sites": [["Sr", "2i", 0.1978, 0.1862, 0.7036], ["Sr", "2i", 0.22, 0.1611, 0.2174], ["Sr", "2i", 0.268, 0.6681, 0.0832], ["Sr", "2i", 0.3162, 0.6674, 0.5822], ["Ni", "1a", 0, 0, 0], ["Rh", "2i", 0.1409, 0.4543, 0.3984]], "relaxed_in": "r²SCAN", "starting_structure": "a calculated one from the Alexandria database"}, "ground_state": {"method": "r²SCAN", "program": "our DFT code", "energy_above_hull_meV_per_atom": 101, "magnetic_order": "ferromagnetic", "kind_of_order_is_decided_in_this_method": false}, "notes_on_the_results": {"notes": ["The gradient at Ni is less sure than the known error says. In our repeats of gradients over 0.3 × 10²¹ V/m² that passed our other checks, our DFT code's and VASP's sizes differed by over a quarter at 17 of 48 sites of Ni, against 4% of the sites of most other elements.", "At Sr1, Sr2, Sr3, Sr4 and Rh, a coarser mesh of k-points may change the gradient by up to a quarter, or by 0.04 × 10²¹ V/m² where it is small.", "Where the asymmetry is near 1, Vzz's sign and axis say little.", "The remaining notes are on the crystal's structure and ground state.", "The magnetic order is undecided, since a rougher run with opposed spins, which are slight within the atomic spheres, ended near or below parallel spins and wasn't followed up. DFT often gives a metal weak moments that the real one lacks, so this one's may not be real."]}, "run_times": {"this_property": ["Our DFT code, r²SCAN single point with electric field gradients (22 atoms, 240 k-points, spin-polarised): 3.7 min on 60 vCPUs (Intel Xeon).", "Our DFT code, r²SCAN single point with electric field gradients on a coarser k-mesh as a check (22 atoms, 112 k-points, spin-polarised): 16 min on 16 vCPUs (Intel Xeon).", "Together these used 7.8 vCPU-hours."]}}